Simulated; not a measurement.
{"material": "ScCu on InAlAs₂(110)", "family": "metallic compounds on III–V and II–VI semiconductors", "design": {"semiconductor": "InAlAs2", "face": "(110)", "contact": "ScCu"}, "name": "ScCu on InAlAs₂(110)", "semiconductor": "InAlAs2", "semiconductor_face": "(110)", "contact": "ScCu", "contact_structure": "relaxed from COD 1523972", "contact_space_group": "Pm-3m", "spin": "none, so any magnetic order is left out", "terminating_element": null, "segregated_element": null, "method": "Periodic cells of alternating semiconductor and contact, each with two interfaces and its own orientation of the contact, which takes the strain. The learned potential PET-MAD chose each cell's endings and arrangement. Our DFT code then relaxed all but the semiconductor's middle in r²SCAN (PAW, 480 eV). A barrier joins r²SCAN's Fermi level to the bulk's HSE06 band edges through the electrostatic potential in that middle, with spin–orbit coupling in the valence edge. It and the interface energy are means of the cell's two interfaces. The interface energy is against the bulk semiconductor and the strained contact, whose strain energy is the learned potential's, at the chemical potentials given, which are in the middle of any range that is left free, and against the pure element for any added atoms. That with no reservoir has each cell at the potentials that favour it least, of those that the two crystals allow with the difference between the two mixed elements held as given. A relaxation has settled once its forces are under 0.12 eV/Å and the next step promises under 0.03 eV, or once they are under 0.35 eV/Å and two steps have gained under 0.03 eV.", "check_against_measurements": {"summary": "This method failed its comparison with measurements on such contacts. Against 47 published barriers of cleanly laid contacts on III–V crystals, nearly all pure metals and two on an antimony-covered face, it was 0.30 eV off (root mean square), and 0.19 eV too low on average. The difference between two contacts on one crystal was 0.22 eV off, which is worse than the 0.17 eV of predicting none, though the difference between two semiconductors under one metal did beat that. These compounds, the ordered alloys and interface energies are unchecked. So these values are this method's, and aren't known to be a real contact's.", "properties": {}}, "notes": ["arsenic's chemical potential is against its layers as r²SCAN relaxed them, which lie much further apart than in grey arsenic", "every interface is clean and at 0 K; the search lets the outer 3 to 4 Å of each crystal mix, which for a reactive metal can take up most or all of the contact, as that may be only 11 Å thick", "the search is short and can miss the lowest arrangement, and the barriers have no image lowering or band bending", "the k-mesh is shifted to leave out the zone's centre, so states at a band's very edge aren't sampled; a negative barrier means that the Fermi level lies in the band, and its size is rough", "VASP supplied the band edges' small steps from the k-mesh to the true extrema, and the spin–orbit shift", "the two mixed elements' chemical potentials differ as the energies of formation of InAs and AlAs do, or as nearly as the contact allows", "InAlAs₂ is an ordered crystal, which stands for the alloy with equal parts"], "caution": "Some of these results are doubtful; see the notes after them.", "electron_barrier_eV": 0.29, "hole_barrier_eV": 1.07, "hse06_band_gap_eV": 1.36, "interface_energy_J_per_m2": -0.76, "interface_energy_with_no_reservoir_J_per_m2": -0.41, "values_are": "means over the cells", "cells_without_a_result": 0, "barrier_standard_error_eV": 0.07, "barrier_standard_error_is": "from the difference between a cell's two interfaces", "chemical_potentials_against_the_elements_eV": {"In": -0.37, "Al": -0.85, "As": -0.37, "Sc": -0.29, "Cu": -0.29}, "cells": [{"contact_face": "(100)", "contact_strains_percent": [5.0, -0.9], "area_angstrom2": 98.1, "formula": "Al25As57Cu36In27Sc47", "electron_barrier_eV": 0.28, "hole_barrier_eV": 1.08, "interface_energy_J_per_m2": -0.78, "rough_electron_barriers_at_the_semiconductors_upper_and_lower_faces_from_the_field_in_its_middle_eV": [0.11, 0.45], "k_mesh": [4, 4, 1], "largest_force_eV_per_angstrom": 0.056, "relaxation_settled": true, "thickest_mixed_layer_angstrom": 4.9, "contact_atoms": 83, "contact_atoms_over_3.6_angstrom_from_the_semiconductors": 38, "structure_from_the_learned_potential": {"lattice_angstrom": [[8.311, 5.901, 0.0], [-8.311, 5.901, 0.0], [0.299, -4.105, 42.876]], "species": ["Sc", "Sc", "Sc", "Sc", "Sc", "Sc", "Sc", "Sc", "Sc", "Cu", "Cu", "Cu", "Cu", "Cu", "Cu", "Cu", "Cu", "Cu", "Sc", "As", "Sc", "Sc", "Sc", "Sc", "Sc", "Sc", "As", "As", "Sc", "Sc", "As", "As", "As", "In", "In", "In", "As", "Al", "As", "Al", "Al", "As", "Al", "As", "As", "As", "As", "In", "In", "As", "In", "In", "Al", "Al", "Al", "Al", "As", "As", "As", "As", "As", "As", "As", "As", "In", "In", "In", "In", "Al", "As", "Al", "As", "Al", "As", "Al", "As", "As", "As", "As", "As", "In", "In", "In", "In", "Al", "As", "Al", "As", "Al", "As", "Al", "As", "As", "As", "As", "As", "In", "In", "In", "In", "Al", "As", "Al", "As", "Al", "As", "Al", "As", "As", "As", "As", "In", "In", "In", "As", "In", "Al", "Al", "Al", "As", "As", "Al", "As", "As", "Sc", "In", "As", "In", "Sc", "Sc", "As", "Sc", "Sc", "As", "In", "As", "As", "Sc", "In", "Sc", "Sc", "Sc", "As", "Sc", "Sc", "Cu", "As", "Cu", "Al", "Cu", "Cu", "Cu", "Cu", "Cu", "Cu", "Cu", "Sc", "Sc", "Sc", "Sc", "Sc", "Sc", "Sc", "Sc", "Sc", "Cu", "Cu", "Cu", "Cu", "Cu", "Cu", "Cu", "Cu", "Cu", "Sc", "Sc", "Sc", "Sc", "Sc", "Sc", "Sc", "Sc", "Sc", "Cu", "Cu", "Cu", "Cu", "Cu", "Cu", "Cu", "Cu", "Cu"], "cartesian_positions_angstrom": [[-3.801, 9.04, -19.045], [0.765, 9.882, -19.053], [6.329, 5.945, -19.008], [-2.88, 4.494, -18.981], [1.744, 5.098, -18.929], [-5.638, 6.63, -18.982], [0.039, 2.642, -18.956], [-1.084, 7.211, -18.96], [3.501, 7.743, -18.478], [-5.352, 4.517, -17.678], [-2.097, 2.315, -17.601], [4.162, 5.095, -17.542], [-0.643, 5.002, -17.342], [-1.551, 9.801, -17.501], [2.41, 2.947, -17.257], [0.196, 0.315, -17.359], [-3.267, 6.506, -17.174], [1.03, 7.196, -17.34], [-3.699, 3.676, -15.898], [-1.112, 7.611, -16.166], [0.81, 9.731, -15.939], [-3.421, 8.996, -15.716], [2.303, 5.051, -15.546], [5.834, 6.305, -15.708], [-0.096, 2.804, -15.722], [-5.579, 6.454, -15.726], [2.739, 7.643, -15.632], [0.178, 0.339, -14.867], [-2.437, 6.221, -14.133], [0.635, 7.405, -13.911], [0.054, 4.744, -13.724], [-4.478, 4.635, -13.531], [4.644, 4.829, -13.632], [2.939, 2.523, -13.597], [-2.307, 2.76, -13.52], [-0.756, 10.034, -13.258], [-1.98, 7.226, -11.668], [-0.1, 11.837, -11.356], [2.032, 7.262, -11.62], [-4.172, 5.877, -11.402], [4.146, 5.962, -11.45], [-6.243, 7.264, -11.408], [0.043, 5.752, -11.339], [6.19, 7.369, -11.286], [0.02, 10.461, -9.321], [-4.193, 4.561, -9.327], [4.18, 4.551, -9.411], [-2.051, 8.838, -9.468], [2.059, 8.806, -9.459], [0.023, 4.506, -9.257], [2.12, 2.946, -9.327], [-2.11, 3.019, -9.214], [0.006, 11.79, -7.246], [4.155, 5.878, -7.285], [-4.161, 5.917, -7.254], [0.012, 5.94, -7.242], [-2.08, 7.268, -7.333], [2.098, 7.264, -7.314], [-6.235, 7.244, -7.263], [6.23, 7.218, -7.244], [-4.156, 4.554, -5.194], [0.0, 10.455, -5.194], [0.0, 4.554, -5.194], [4.156, 4.554, -5.194], [2.078, 8.852, -5.194], [-2.078, 8.852, -5.194], [-2.078, 2.951, -5.194], [2.078, 2.951, -5.194], [-4.156, 5.901, -3.117], [2.078, 7.249, -3.117], [8.311, 5.901, -3.117], [-2.078, 7.249, -3.117], [0.0, 5.901, -3.117], [6.233, 7.249, -3.117], [4.156, 5.901, -3.117], [-6.233, 7.249, -3.117], [-4.156, 4.554, -1.039], [0.0, 10.455, -1.039], [0.0, 4.554, -1.039], [4.156, 4.554, -1.039], [2.078, 8.852, -1.039], [-2.078, 8.852, -1.039], [-2.078, 2.951, -1.039], [2.078, 2.951, -1.039], [-4.156, 5.901, 1.039], [2.078, 7.249, 1.039], [8.311, 5.901, 1.039], [-2.078, 7.249, 1.039], [0.0, 5.901, 1.039], [6.233, 7.249, 1.039], [4.156, 5.901, 1.039], [-6.233, 7.249, 1.039], [-4.156, 4.554, 3.117], [0.0, 10.455, 3.117], [0.0, 4.554, 3.117], [4.156, 4.554, 3.117], [2.078, 8.852, 3.117], [-2.078, 8.852, 3.117], [-2.078, 2.951, 3.117], [2.078, 2.951, 3.117], [-4.156, 5.901, 5.194], [2.078, 7.249, 5.194], [8.311, 5.901, 5.194], [-2.078, 7.249, 5.194], [0.0, 5.901, 5.194], [6.233, 7.249, 5.194], [4.156, 5.901, 5.194], [-6.233, 7.249, 5.194], [-4.13, 4.464, 7.174], [0.029, 10.479, 7.234], [-0.056, 4.52, 7.252], [-2.068, 8.894, 7.236], [2.07, 2.988, 7.241], [2.073, 8.848, 7.254], [4.154, 4.586, 7.423], [-2.08, 2.829, 7.373], [-4.162, 5.77, 9.198], [0.03, 5.902, 9.268], [0.004, 11.802, 9.301], [-2.163, 7.29, 9.412], [1.993, 7.39, 9.405], [4.11, 6.069, 9.478], [-6.135, 7.365, 9.476], [6.292, 7.3, 9.609], [-4.08, 8.778, 10.744], [0.116, 9.733, 11.102], [-4.082, 4.162, 11.172], [0.73, 4.595, 11.642], [-2.097, 5.93, 11.702], [-6.228, 5.925, 11.727], [3.506, 5.262, 11.93], [2.612, 8.039, 11.953], [-1.901, 2.692, 12.001], [-0.015, 7.302, 12.652], [-2.095, 9.992, 12.827], [-4.168, 7.283, 12.98], [-0.41, 0.585, 12.99], [-4.365, 4.693, 13.976], [0.589, 2.991, 14.173], [5.056, 6.547, 14.229], [0.633, 9.808, 14.238], [3.635, 3.644, 14.311], [-1.8, 4.408, 14.432], [1.321, 5.993, 14.55], [-1.902, 7.417, 14.625], [-6.525, 6.48, 14.546], [2.915, 8.208, 14.65], [-2.088, 10.121, 15.65], [7.791, 6.448, 15.636], [-4.416, 7.193, 15.728], [-2.97, 2.757, 15.96], [3.484, 5.619, 16.252], [0.416, 7.905, 16.302], [1.805, 3.639, 16.332], [-0.835, 5.589, 16.321], [-5.906, 4.847, 16.252], [-0.712, 3.054, 17.36], [-3.458, 5.178, 17.401], [3.003, 8.322, 17.389], [-6.377, 7.019, 17.518], [4.092, 3.541, 17.637], [0.053, 10.291, 17.59], [5.741, 6.324, 17.565], [-1.675, 7.71, 17.728], [1.231, 5.732, 17.837], [-2.163, 9.977, 19.388], [-0.295, 0.835, 19.157], [1.635, 3.366, 19.067], [0.685, 8.089, 19.143], [-5.79, 4.684, 19.018], [-3.993, 7.313, 19.336], [3.547, 5.887, 19.13], [-2.989, 2.857, 18.95], [-1.222, 5.274, 19.022], [0.21, 10.331, 20.736], [-6.295, 7.035, 20.742], [3.861, 3.743, 20.955], [2.998, 8.259, 20.64], [-3.478, 4.988, 20.655], [-1.627, 7.62, 20.768], [5.731, 6.408, 20.727], [-0.699, 3.099, 20.678], [1.112, 5.662, 20.823], [-2.049, 9.998, 22.338], [-0.296, 0.833, 22.301], [1.598, 3.343, 22.564], [0.708, 8.064, 22.236], [-5.768, 4.689, 22.208], [-4.005, 7.274, 22.364], [3.403, 6.051, 22.451], [-3.012, 2.707, 22.311], [-1.234, 5.355, 22.383]]}, "structure_relaxed_in_r2scan": {"lattice_angstrom": [[8.311, 5.901, 0.0], [-8.311, 5.901, 0.0], [0.292, -4.105, 42.851]], "species": ["Sc", "Sc", "Sc", "Sc", "Sc", "Sc", "Sc", "Sc", "Sc", "Cu", "Cu", "Cu", "Cu", "Cu", "Cu", "Cu", "Cu", "Cu", "Sc", "As", "Sc", "Sc", "Sc", "Sc", "Sc", "Sc", "As", "As", "Sc", "Sc", "As", "As", "As", "In", "In", "In", "As", "Al", "As", "Al", "Al", "As", "Al", "As", "As", "As", "As", "In", "In", "As", "In", "In", "Al", "Al", "Al", "Al", "As", "As", "As", "As", "As", "As", "As", "As", "In", "In", "In", "In", "Al", "As", "Al", "As", "Al", "As", "Al", "As", "As", "As", "As", "As", "In", "In", "In", "In", "Al", "As", "Al", "As", "Al", "As", "Al", "As", "As", "As", "As", "As", "In", "In", "In", "In", "Al", "As", "Al", "As", "Al", "As", "Al", "As", "As", "As", "As", "In", "In", "In", "As", "In", "Al", "Al", "Al", "As", "As", "Al", "As", "As", "Sc", "In", "As", "In", "Sc", "Sc", "As", "Sc", "Sc", "As", "In", "As", "As", "Sc", "In", "Sc", "Sc", "Sc", "As", "Sc", "Sc", "Cu", "As", "Cu", "Al", "Cu", "Cu", "Cu", "Cu", "Cu", "Cu", "Cu", "Sc", "Sc", "Sc", "Sc", "Sc", "Sc", "Sc", "Sc", "Sc", "Cu", "Cu", "Cu", "Cu", "Cu", "Cu", "Cu", "Cu", "Cu", "Sc", "Sc", "Sc", "Sc", "Sc", "Sc", "Sc", "Sc", "Sc", "Cu", "Cu", "Cu", "Cu", "Cu", "Cu", "Cu", "Cu", "Cu"], "cartesian_positions_angstrom": [[-3.786, 9.039, -19.044], [0.757, 9.885, -19.055], [6.326, 5.963, -19.028], [-2.894, 4.474, -18.957], [1.774, 5.117, -18.929], [-5.606, 6.612, -18.935], [0.049, 2.626, -18.964], [-1.087, 7.197, -18.935], [3.488, 7.741, -18.447], [-5.368, 4.494, -17.626], [-2.1, 2.318, -17.597], [4.187, 5.116, -17.558], [-0.575, 4.912, -17.431], [-1.565, 9.839, -17.508], [2.391, 2.938, -17.274], [0.145, 0.302, -17.337], [-3.254, 6.456, -17.132], [0.997, 7.179, -17.323], [-3.695, 3.659, -15.883], [-1.161, 7.661, -16.159], [0.774, 9.734, -15.956], [-3.52, 9.008, -15.777], [2.253, 5.069, -15.621], [5.894, 6.286, -15.728], [-0.076, 2.781, -15.734], [-5.558, 6.432, -15.672], [2.682, 7.681, -15.573], [0.203, 0.338, -14.815], [-2.446, 6.251, -14.158], [0.631, 7.422, -13.898], [-0.004, 4.752, -13.733], [-4.457, 4.637, -13.512], [4.692, 4.801, -13.634], [2.979, 2.539, -13.596], [-2.242, 2.775, -13.512], [-0.752, 10.025, -13.252], [-1.954, 7.244, -11.652], [-0.082, 11.837, -11.378], [2.048, 7.251, -11.6], [-4.152, 5.888, -11.408], [4.16, 5.96, -11.48], [-6.224, 7.268, -11.41], [0.046, 5.763, -11.349], [6.199, 7.363, -11.286], [0.025, 10.469, -9.309], [-4.188, 4.567, -9.323], [4.184, 4.558, -9.409], [-2.044, 8.852, -9.479], [2.061, 8.816, -9.469], [0.027, 4.503, -9.264], [2.124, 2.944, -9.341], [-2.108, 3.018, -9.231], [0.012, 11.797, -7.252], [4.158, 5.884, -7.298], [-4.154, 5.919, -7.264], [0.016, 5.938, -7.261], [-2.075, 7.278, -7.331], [2.099, 7.272, -7.31], [-6.229, 7.254, -7.257], [6.235, 7.227, -7.239], [-4.156, 4.554, -5.194], [0.0, 10.455, -5.194], [0.0, 4.554, -5.194], [4.156, 4.554, -5.194], [2.078, 8.852, -5.194], [-2.078, 8.852, -5.194], [-2.078, 2.951, -5.194], [2.078, 2.951, -5.194], [-4.156, 5.901, -3.117], [2.078, 7.249, -3.117], [8.311, 5.901, -3.117], [-2.078, 7.249, -3.117], [0.0, 5.901, -3.117], [6.233, 7.249, -3.117], [4.156, 5.901, -3.117], [-6.233, 7.249, -3.117], [-4.156, 4.554, -1.039], [0.0, 10.455, -1.039], [0.0, 4.554, -1.039], [4.156, 4.554, -1.039], [2.078, 8.852, -1.039], [-2.078, 8.852, -1.039], [-2.078, 2.951, -1.039], [2.078, 2.951, -1.039], [-4.156, 5.901, 1.039], [2.078, 7.249, 1.039], [8.311, 5.901, 1.039], [-2.078, 7.249, 1.039], [0.0, 5.901, 1.039], [6.233, 7.249, 1.039], [4.156, 5.901, 1.039], [-6.233, 7.249, 1.039], [-4.156, 4.554, 3.117], [0.0, 10.455, 3.117], [0.0, 4.554, 3.117], [4.156, 4.554, 3.117], [2.078, 8.852, 3.117], [-2.078, 8.852, 3.117], [-2.078, 2.951, 3.117], [2.078, 2.951, 3.117], [-4.156, 5.901, 5.194], [2.078, 7.249, 5.194], [8.311, 5.901, 5.194], [-2.078, 7.249, 5.194], [0.0, 5.901, 5.194], [6.233, 7.249, 5.194], [4.156, 5.901, 5.194], [-6.233, 7.249, 5.194], [-4.135, 4.47, 7.172], [0.015, 10.477, 7.234], [-0.056, 4.533, 7.255], [-2.083, 8.899, 7.24], [2.065, 2.99, 7.26], [2.067, 8.856, 7.262], [4.146, 4.597, 7.393], [-2.077, 2.835, 7.387], [-4.193, 5.775, 9.208], [0.004, 5.94, 9.281], [-0.009, 11.797, 9.32], [-2.195, 7.29, 9.378], [1.998, 7.393, 9.395], [4.1, 6.038, 9.495], [-6.168, 7.362, 9.471], [6.271, 7.284, 9.588], [-4.111, 8.77, 10.754], [0.135, 9.725, 11.116], [-4.079, 4.131, 11.167], [0.704, 4.573, 11.59], [-2.161, 5.958, 11.718], [-6.217, 5.908, 11.731], [3.477, 5.296, 11.953], [2.594, 8.041, 11.99], [-1.857, 2.715, 12.008], [-0.028, 7.309, 12.626], [-2.131, 9.921, 12.79], [-4.211, 7.257, 13.007], [-0.429, 0.553, 13.01], [-4.37, 4.658, 13.986], [0.556, 2.982, 14.145], [5.104, 6.535, 14.219], [0.572, 9.86, 14.249], [3.617, 3.632, 14.303], [-1.816, 4.441, 14.398], [1.306, 5.972, 14.497], [-1.897, 7.408, 14.618], [-6.466, 6.508, 14.566], [2.88, 8.189, 14.71], [-2.078, 10.161, 15.611], [7.813, 6.46, 15.644], [-4.357, 7.244, 15.766], [-2.959, 2.721, 15.982], [3.468, 5.661, 16.211], [0.496, 7.905, 16.283], [1.791, 3.643, 16.301], [-0.805, 5.56, 16.29], [-5.924, 4.805, 16.244], [-0.703, 3.049, 17.41], [-3.449, 5.16, 17.386], [3.014, 8.327, 17.47], [-6.358, 7.011, 17.48], [4.098, 3.573, 17.604], [0.028, 10.286, 17.599], [5.74, 6.342, 17.582], [-1.632, 7.692, 17.684], [1.22, 5.728, 17.836], [-2.178, 9.962, 19.414], [-0.28, 0.849, 19.132], [1.661, 3.349, 19.022], [0.718, 8.113, 19.125], [-5.802, 4.688, 19.005], [-3.986, 7.344, 19.336], [3.552, 5.865, 19.134], [-2.957, 2.88, 18.94], [-1.237, 5.248, 18.973], [0.211, 10.333, 20.734], [-6.297, 7.028, 20.724], [3.871, 3.734, 20.951], [3.01, 8.267, 20.678], [-3.474, 5.014, 20.642], [-1.602, 7.617, 20.722], [5.744, 6.401, 20.727], [-0.692, 3.123, 20.706], [1.138, 5.669, 20.804], [-2.032, 10.014, 22.289], [-0.303, 0.835, 22.33], [1.59, 3.355, 22.571], [0.731, 8.061, 22.231], [-5.75, 4.695, 22.215], [-3.997, 7.253, 22.338], [3.398, 6.057, 22.458], [-3.011, 2.689, 22.327], [-1.239, 5.367, 22.407]]}}, {"contact_face": "(100)", "contact_strains_percent": [5.1, -1.0], "area_angstrom2": 98.1, "formula": "Al24As53Cu36In24Sc45", "electron_barrier_eV": 0.25, "hole_barrier_eV": 1.11, "interface_energy_J_per_m2": -0.7, "rough_electron_barriers_at_the_semiconductors_upper_and_lower_faces_from_the_field_in_its_middle_eV": [0.2, 0.31], "k_mesh": [4, 2, 1], "largest_force_eV_per_angstrom": 0.042, "relaxation_settled": true, "thickest_mixed_layer_angstrom": 4.7, "contact_atoms": 81, "contact_atoms_over_3.6_angstrom_from_the_semiconductors": 33, "structure_from_the_learned_potential": {"lattice_angstrom": [[4.156, 5.901, 0.0], [-12.467, 5.901, 0.0], [-2.01, 1.029, 39.579]], "species": ["Sc", "Sc", "Sc", "Sc", "Sc", "Sc", "Sc", "Sc", "Sc", "Cu", "Cu", "Cu", "Cu", "Cu", "Cu", "Cu", "Cu", "Cu", "As", "As", "As", "Sc", "Sc", "Sc", "Sc", "Sc", "Sc", "Sc", "Sc", "As", "As", "As", "As", "Al", "Sc", "Al", "As", "As", "In", "In", "In", "In", "As", "Al", "Al", "As", "Al", "Al", "As", "As", "As", "As", "As", "As", "In", "In", "In", "In", "Al", "As", "Al", "As", "Al", "As", "Al", "As", "As", "As", "As", "As", "In", "In", "In", "In", "Al", "As", "Al", "As", "Al", "As", "Al", "As", "As", "As", "As", "As", "In", "In", "In", "In", "Al", "As", "Al", "As", "Al", "As", "Al", "As", "As", "As", "As", "As", "In", "In", "In", "In", "Al", "Al", "Al", "As", "Al", "As", "As", "As", "In", "Sc", "As", "As", "In", "In", "Al", "Sc", "Sc", "As", "Sc", "Cu", "As", "As", "Sc", "Sc", "Sc", "In", "Sc", "Sc", "Al", "Cu", "As", "As", "Cu", "As", "Cu", "Cu", "Cu", "Cu", "Cu", "Cu", "Sc", "Sc", "Sc", "Sc", "Sc", "Sc", "Sc", "Sc", "Sc", "Cu", "Cu", "Cu", "Cu", "Cu", "Cu", "Cu", "Cu", "Cu", "Sc", "Sc", "Sc", "Sc", "Sc", "Sc", "Sc", "Sc", "Sc", "Cu", "Cu", "Cu", "Cu", "Cu", "Cu", "Cu", "Cu", "Cu"], "cartesian_positions_angstrom": [[1.387, 5.152, -15.995], [-5.578, 3.347, -15.916], [-7.962, 10.592, -15.945], [-4.642, 10.312, -15.876], [0.775, 2.024, -15.698], [-2.335, 2.748, -15.512], [-2.046, 6.085, -15.472], [-8.466, 7.541, -15.423], [-5.3, 6.59, -15.338], [-3.533, 8.411, -14.538], [-6.232, 9.106, -14.41], [0.155, 6.899, -14.436], [3.162, 6.238, -14.325], [-10.62, 5.935, -14.287], [-0.268, 4.277, -14.264], [2.269, 3.59, -14.062], [-4.132, 4.473, -13.966], [-6.824, 4.71, -13.782], [-6.944, 7.248, -13.134], [-3.502, 6.607, -12.96], [-2.758, 2.458, -12.81], [-1.325, 8.259, -12.632], [-8.008, 10.17, -12.562], [0.027, 2.204, -12.512], [1.286, 5.529, -12.328], [-4.566, 8.97, -12.064], [-9.15, 6.29, -12.124], [-1.881, 4.785, -12.0], [-5.634, 5.556, -11.524], [-10.083, 8.76, -11.318], [3.377, 6.294, -10.743], [-6.353, 10.322, -10.465], [-0.557, 6.568, -10.576], [-3.166, 6.893, -10.345], [-2.625, 2.182, -9.976], [-11.004, 6.839, -9.809], [-7.738, 5.748, -9.799], [-3.786, 4.612, -9.444], [-0.262, 4.063, -9.407], [-6.314, 3.377, -9.562], [-5.819, 7.82, -9.58], [-8.864, 9.917, -9.148], [-10.483, 7.162, -7.416], [0.059, 5.863, -7.304], [-8.293, 5.927, -7.309], [-2.024, 7.416, -7.433], [-4.003, 5.899, -7.232], [-8.475, 11.806, -7.161], [-2.118, 1.46, -7.402], [-6.141, 7.166, -7.12], [-8.311, 4.554, -5.194], [-4.156, 4.554, -5.194], [-8.311, 10.455, -5.194], [0.0, 4.554, -5.194], [-6.233, 8.852, -5.194], [-6.233, 2.951, -5.194], [2.078, 2.951, -5.194], [-2.078, 2.951, -5.194], [-8.311, 5.901, -3.117], [-6.233, 7.249, -3.117], [-4.156, 5.901, -3.117], [-2.078, 7.249, -3.117], [4.156, 5.901, -3.117], [-10.389, 7.249, -3.117], [0.0, 5.901, -3.117], [-2.078, 1.348, -3.117], [-8.311, 4.554, -1.039], [-4.156, 4.554, -1.039], [-8.311, 10.455, -1.039], [0.0, 4.554, -1.039], [-6.233, 8.852, -1.039], [-6.233, 2.951, -1.039], [2.078, 2.951, -1.039], [-2.078, 2.951, -1.039], [-8.311, 5.901, 1.039], [-6.233, 7.249, 1.039], [-4.156, 5.901, 1.039], [-2.078, 7.249, 1.039], [4.156, 5.901, 1.039], [-10.389, 7.249, 1.039], [0.0, 5.901, 1.039], [-2.078, 1.348, 1.039], [-8.311, 4.554, 3.117], [-4.156, 4.554, 3.117], [-8.311, 10.455, 3.117], [0.0, 4.554, 3.117], [-6.233, 8.852, 3.117], [-6.233, 2.951, 3.117], [2.078, 2.951, 3.117], [-2.078, 2.951, 3.117], [-8.311, 5.901, 5.194], [-6.233, 7.249, 5.194], [-4.156, 5.901, 5.194], [-2.078, 7.249, 5.194], [4.156, 5.901, 5.194], [-10.389, 7.249, 5.194], [0.0, 5.901, 5.194], [-2.078, 1.348, 5.194], [-8.295, 4.438, 7.144], [-4.217, 4.473, 7.249], [-8.322, 10.507, 7.262], [0.046, 4.628, 7.329], [-2.038, 3.046, 7.174], [-6.281, 8.889, 7.226], [-10.366, 8.848, 7.34], [-2.099, 8.67, 7.434], [-8.333, 5.798, 9.138], [-12.41, 6.131, 9.185], [-4.254, 5.813, 9.294], [-6.292, 7.19, 9.21], [0.077, 6.037, 9.401], [-2.015, 1.66, 9.49], [-10.278, 7.349, 9.613], [-2.203, 7.14, 9.837], [-3.757, 9.739, 10.961], [-2.253, 4.256, 11.103], [-8.246, 10.588, 11.18], [0.388, 4.547, 11.409], [-5.224, 4.612, 11.577], [-7.131, 7.808, 11.592], [2.333, 6.36, 11.71], [-10.076, 5.631, 11.899], [-10.08, 8.926, 11.968], [-3.718, 2.356, 12.364], [-2.432, 7.73, 12.858], [-5.07, 8.921, 12.952], [-1.924, 5.305, 13.745], [-5.132, 6.672, 13.798], [-0.8, 2.841, 13.823], [-7.288, 4.924, 13.928], [0.575, 6.108, 13.981], [3.73, 5.625, 14.153], [-4.182, 4.038, 14.395], [-7.424, 8.366, 14.403], [-10.558, 7.34, 14.461], [1.972, 3.786, 14.589], [-5.732, 10.659, 14.589], [-2.256, 8.648, 15.579], [-4.838, 8.595, 15.548], [-2.742, 2.12, 15.868], [-6.045, 6.248, 16.017], [-2.226, 4.783, 16.116], [-8.716, 6.562, 16.03], [-0.035, 1.613, 16.127], [0.317, 4.275, 16.204], [-8.746, 9.628, 16.239], [-6.781, 11.097, 17.117], [-0.688, 6.608, 17.281], [-3.819, 7.049, 17.387], [2.365, 5.819, 17.324], [-7.666, 4.499, 17.393], [-10.472, 8.34, 17.513], [-4.519, 3.868, 17.542], [-7.155, 7.881, 17.701], [-1.271, 3.165, 17.925], [-9.094, 6.298, 18.928], [-5.256, 9.15, 19.091], [-5.745, 5.841, 18.962], [0.232, 1.002, 18.95], [-8.698, 9.969, 18.897], [-3.247, 1.941, 19.319], [0.748, 4.486, 19.084], [-2.082, 8.379, 19.195], [-2.714, 5.251, 19.01], [-6.752, 10.979, 20.558], [-7.158, 7.733, 20.787], [-7.644, 4.542, 20.607], [2.492, 5.866, 20.599], [-10.339, 8.394, 20.672], [-0.805, 6.351, 20.547], [-1.248, 3.197, 20.84], [-4.005, 7.197, 20.73], [-4.481, 3.918, 20.767], [-8.984, 6.616, 22.271], [-5.546, 9.045, 22.436], [-5.733, 5.861, 22.416], [0.245, 1.379, 22.281], [-8.449, 9.54, 22.465], [-3.191, 1.915, 22.193], [0.778, 4.236, 22.164], [-1.98, 8.234, 22.344], [-2.798, 5.269, 22.408]]}, "structure_relaxed_in_r2scan": {"lattice_angstrom": [[4.156, 5.901, 0.0], [-12.467, 5.901, 0.0], [-2.006, 1.075, 39.577]], "species": ["Sc", "Sc", "Sc", "Sc", "Sc", "Sc", "Sc", "Sc", "Sc", "Cu", "Cu", "Cu", "Cu", "Cu", "Cu", "Cu", "Cu", "Cu", "As", "As", "As", "Sc", "Sc", "Sc", "Sc", "Sc", "Sc", "Sc", "Sc", "As", "As", "As", "As", "Al", "Sc", "Al", "As", "As", "In", "In", "In", "In", "As", "Al", "Al", "As", "Al", "Al", "As", "As", "As", "As", "As", "As", "In", "In", "In", "In", "Al", "As", "Al", "As", "Al", "As", "Al", "As", "As", "As", "As", "As", "In", "In", "In", "In", "Al", "As", "Al", "As", "Al", "As", "Al", "As", "As", "As", "As", "As", "In", "In", "In", "In", "Al", "As", "Al", "As", "Al", "As", "Al", "As", "As", "As", "As", "As", "In", "In", "In", "In", "Al", "Al", "Al", "As", "Al", "As", "As", "As", "In", "Sc", "As", "As", "In", "In", "Al", "Sc", "Sc", "As", "Sc", "Cu", "As", "As", "Sc", "Sc", "Sc", "In", "Sc", "Sc", "Al", "Cu", "As", "As", "Cu", "As", "Cu", "Cu", "Cu", "Cu", "Cu", "Cu", "Sc", "Sc", "Sc", "Sc", "Sc", "Sc", "Sc", "Sc", "Sc", "Cu", "Cu", "Cu", "Cu", "Cu", "Cu", "Cu", "Cu", "Cu", "Sc", "Sc", "Sc", "Sc", "Sc", "Sc", "Sc", "Sc", "Sc", "Cu", "Cu", "Cu", "Cu", "Cu", "Cu", "Cu", "Cu", "Cu"], "cartesian_positions_angstrom": [[1.407, 5.121, -15.933], [-5.583, 3.327, -15.899], [-7.932, 10.549, -15.974], [-4.682, 10.227, -15.856], [0.785, 2.026, -15.729], [-2.306, 2.728, -15.501], [-2.026, 6.064, -15.475], [-8.473, 7.459, -15.444], [-5.313, 6.549, -15.335], [-3.51, 8.364, -14.524], [-6.311, 9.044, -14.429], [0.147, 6.908, -14.428], [3.214, 6.194, -14.335], [-10.654, 5.941, -14.3], [-0.272, 4.271, -14.249], [2.271, 3.534, -13.991], [-4.142, 4.422, -13.942], [-6.82, 4.687, -13.832], [-6.968, 7.223, -13.093], [-3.529, 6.553, -12.971], [-2.822, 2.508, -12.805], [-1.378, 8.249, -12.639], [-7.987, 10.212, -12.546], [0.022, 2.188, -12.558], [1.322, 5.538, -12.337], [-4.697, 8.892, -12.118], [-9.182, 6.291, -12.116], [-1.847, 4.8, -12.028], [-5.68, 5.457, -11.516], [-10.107, 8.807, -11.359], [3.42, 6.344, -10.727], [-6.362, 10.263, -10.404], [-0.552, 6.561, -10.569], [-3.246, 6.884, -10.453], [-2.654, 2.194, -10.004], [-10.908, 6.838, -9.85], [-7.782, 5.711, -9.799], [-3.705, 4.668, -9.422], [-0.267, 4.041, -9.399], [-6.285, 3.297, -9.565], [-5.869, 7.762, -9.618], [-8.915, 9.948, -9.164], [-10.496, 7.165, -7.423], [0.046, 5.874, -7.323], [-8.299, 5.933, -7.328], [-2.007, 7.424, -7.385], [-3.989, 5.921, -7.231], [-8.486, 11.807, -7.182], [-2.124, 1.471, -7.408], [-6.142, 7.164, -7.127], [-8.311, 4.554, -5.194], [-4.156, 4.554, -5.194], [-8.311, 10.455, -5.194], [0.0, 4.554, -5.194], [-6.233, 8.852, -5.194], [-6.233, 2.951, -5.194], [2.078, 2.951, -5.194], [-2.078, 2.951, -5.194], [-8.311, 5.901, -3.117], [-6.233, 7.249, -3.117], [-4.156, 5.901, -3.117], [-2.078, 7.249, -3.117], [4.156, 5.901, -3.117], [-10.389, 7.249, -3.117], [0.0, 5.901, -3.117], [-2.078, 1.348, -3.117], [-8.311, 4.554, -1.039], [-4.156, 4.554, -1.039], [-8.311, 10.455, -1.039], [0.0, 4.554, -1.039], [-6.233, 8.852, -1.039], [-6.233, 2.951, -1.039], [2.078, 2.951, -1.039], [-2.078, 2.951, -1.039], [-8.311, 5.901, 1.039], [-6.233, 7.249, 1.039], [-4.156, 5.901, 1.039], [-2.078, 7.249, 1.039], [4.156, 5.901, 1.039], [-10.389, 7.249, 1.039], [0.0, 5.901, 1.039], [-2.078, 1.348, 1.039], [-8.311, 4.554, 3.117], [-4.156, 4.554, 3.117], [-8.311, 10.455, 3.117], [0.0, 4.554, 3.117], [-6.233, 8.852, 3.117], [-6.233, 2.951, 3.117], [2.078, 2.951, 3.117], [-2.078, 2.951, 3.117], [-8.311, 5.901, 5.194], [-6.233, 7.249, 5.194], [-4.156, 5.901, 5.194], [-2.078, 7.249, 5.194], [4.156, 5.901, 5.194], [-10.389, 7.249, 5.194], [0.0, 5.901, 5.194], [-2.078, 1.348, 5.194], [-8.301, 4.443, 7.154], [-4.246, 4.471, 7.222], [-8.313, 10.499, 7.238], [0.046, 4.588, 7.278], [-2.072, 3.045, 7.194], [-6.275, 8.873, 7.258], [-10.349, 8.844, 7.342], [-2.12, 8.653, 7.458], [-8.374, 5.816, 9.164], [-12.442, 6.131, 9.164], [-4.263, 5.795, 9.284], [-6.303, 7.169, 9.228], [0.068, 5.951, 9.35], [-2.054, 1.602, 9.441], [-10.315, 7.357, 9.578], [-2.17, 7.076, 9.8], [-3.749, 9.836, 11.011], [-2.252, 4.438, 11.206], [-8.267, 10.623, 11.142], [0.395, 4.505, 11.385], [-5.236, 4.564, 11.519], [-7.055, 7.853, 11.64], [2.27, 6.316, 11.677], [-10.1, 5.626, 11.968], [-10.043, 8.914, 11.974], [-3.696, 2.407, 12.327], [-2.416, 7.802, 12.817], [-5.046, 8.97, 12.985], [-1.924, 5.374, 13.796], [-5.127, 6.71, 13.826], [-0.776, 2.907, 13.83], [-7.258, 4.954, 13.998], [0.584, 6.184, 13.979], [3.718, 5.655, 14.111], [-4.175, 4.063, 14.367], [-7.385, 8.352, 14.44], [-10.515, 7.356, 14.441], [1.923, 3.836, 14.546], [-5.736, 10.681, 14.602], [-2.259, 8.673, 15.587], [-4.853, 8.648, 15.623], [-2.76, 2.163, 15.869], [-5.996, 6.279, 16.072], [-2.257, 4.85, 16.153], [-8.733, 6.553, 16.057], [-0.029, 1.627, 16.08], [0.339, 4.322, 16.209], [-8.792, 9.619, 16.181], [-6.776, 11.038, 17.138], [-0.663, 6.636, 17.282], [-3.795, 7.08, 17.416], [2.363, 5.83, 17.287], [-7.621, 4.531, 17.427], [-10.487, 8.321, 17.49], [-4.516, 3.894, 17.532], [-7.203, 7.86, 17.713], [-1.246, 3.167, 17.9], [-9.138, 6.267, 18.869], [-5.242, 9.137, 19.046], [-5.703, 5.874, 18.951], [0.258, 0.929, 18.85], [-8.725, 9.995, 18.846], [-3.289, 1.996, 19.327], [0.808, 4.456, 19.078], [-2.01, 8.351, 19.208], [-2.69, 5.256, 18.975], [-6.752, 10.946, 20.559], [-7.143, 7.703, 20.802], [-7.662, 4.551, 20.613], [2.517, 5.888, 20.554], [-10.332, 8.351, 20.646], [-0.757, 6.315, 20.572], [-1.234, 3.187, 20.808], [-3.968, 7.202, 20.753], [-4.468, 3.946, 20.766], [-8.99, 6.633, 22.348], [-5.544, 9.006, 22.483], [-5.704, 5.87, 22.455], [0.256, 1.411, 22.334], [-8.463, 9.487, 22.489], [-3.18, 1.932, 22.191], [0.81, 4.238, 22.105], [-1.936, 8.225, 22.363], [-2.768, 5.278, 22.456]]}}, {"contact_face": "(110)", "contact_strains_percent": [5.3, 4.8], "area_angstrom2": 49.0, "formula": "Al10As24Cu16In12Sc20", "electron_barrier_eV": 0.4, "hole_barrier_eV": 0.96, "interface_energy_J_per_m2": -0.88, "rough_electron_barriers_at_the_semiconductors_upper_and_lower_faces_from_the_field_in_its_middle_eV": [0.22, 0.58], "k_mesh": [4, 4, 1], "largest_force_eV_per_angstrom": 0.055, "relaxation_settled": true, "thickest_mixed_layer_angstrom": 2.8, "contact_atoms": 36, "contact_atoms_over_3.6_angstrom_from_the_semiconductors": 13, "structure_from_the_learned_potential": {"lattice_angstrom": [[0.0, 5.901, 0.0], [-8.311, 0.0, 0.0], [2.075, 2.141, 37.176]], "species": ["Cu", "Sc", "Cu", "Sc", "Sc", "Cu", "Cu", "Cu", "As", "As", "Sc", "Sc", "Cu", "As", "Sc", "Sc", "As", "In", "In", "Al", "As", "Al", "As", "As", "As", "In", "In", "Al", "As", "Al", "As", "As", "As", "In", "In", "Al", "As", "Al", "As", "As", "As", "In", "In", "Al", "As", "Al", "As", "As", "As", "In", "In", "Al", "Al", "As", "As", "As", "In", "Sc", "Sc", "Sc", "As", "Sc", "Cu", "In", "Cu", "Sc", "Sc", "Sc", "Cu", "Cu", "Sc", "Sc", "Sc", "Cu", "Cu", "Cu", "Sc", "Sc", "Sc", "Cu", "Cu", "Cu"], "cartesian_positions_angstrom": [[-4.846, 2.076, -14.868], [-5.124, 4.927, -14.976], [-7.98, 5.824, -14.746], [-2.425, 1.032, -14.588], [-7.881, 2.987, -14.446], [-2.594, 4.066, -14.313], [-6.215, 0.991, -13.287], [-3.998, 5.65, -12.728], [-6.602, 4.621, -12.626], [-1.488, 2.598, -12.539], [-4.396, 2.834, -12.131], [-1.152, 5.34, -11.966], [-7.52, 2.278, -11.698], [-3.495, 0.692, -10.65], [-6.191, 6.069, -10.305], [-1.446, 2.297, -9.81], [-0.223, 4.786, -9.403], [-6.418, 3.088, -9.495], [-3.699, 4.202, -9.333], [-4.072, 5.91, -7.241], [-6.227, 1.34, -7.409], [-0.075, 5.947, -7.214], [-2.076, 1.469, -7.335], [-4.156, 4.554, -5.194], [0.0, 4.554, -5.194], [-6.233, 2.951, -5.194], [-2.078, 2.951, -5.194], [-4.156, 0.0, -3.117], [-6.233, 1.348, -3.117], [0.0, 0.0, -3.117], [-2.078, 1.348, -3.117], [-4.156, 4.554, -1.039], [0.0, 4.554, -1.039], [-6.233, 2.951, -1.039], [-2.078, 2.951, -1.039], [-4.156, 0.0, 1.039], [-6.233, 1.348, 1.039], [0.0, 0.0, 1.039], [-2.078, 1.348, 1.039], [-4.156, 4.554, 3.117], [0.0, 4.554, 3.117], [-6.233, 2.951, 3.117], [-2.078, 2.951, 3.117], [-4.156, 0.0, 5.194], [-6.233, 1.348, 5.194], [0.0, 0.0, 5.194], [-2.078, 1.348, 5.194], [-4.133, 4.455, 7.179], [-0.024, 4.587, 7.285], [-6.282, 2.955, 7.266], [-2.021, 2.869, 7.366], [-4.191, 5.91, 9.103], [-8.21, 5.78, 9.446], [-6.27, 1.469, 9.437], [-2.13, 1.375, 9.668], [-4.353, 4.753, 11.24], [-7.549, 3.691, 11.328], [-4.466, 2.105, 11.357], [-1.853, 5.638, 11.894], [-5.377, 5.232, 13.614], [-8.108, 5.704, 13.724], [-0.382, 2.638, 13.841], [-5.893, 2.457, 13.846], [-3.279, 1.52, 14.003], [-7.08, 4.083, 15.597], [-1.724, 5.312, 15.714], [-7.097, 1.118, 16.009], [-4.51, 3.18, 16.11], [-4.477, 6.03, 16.13], [-1.777, 2.334, 16.145], [-3.099, 1.184, 18.276], [-0.2, 3.27, 17.972], [-5.918, 5.1, 18.176], [-2.866, 4.192, 18.005], [-0.46, 6.303, 18.001], [-5.782, 2.012, 18.269], [-1.484, 5.15, 20.248], [-7.326, 1.226, 20.378], [-4.433, 3.342, 20.34], [-1.598, 2.435, 20.214], [-7.15, 4.063, 20.427], [-4.779, 6.21, 20.369]]}, "structure_relaxed_in_r2scan": {"lattice_angstrom": [[0.0, 5.901, 0.0], [-8.311, 0.0, 0.0], [2.04, 2.172, 37.127]], "species": ["Cu", "Sc", "Cu", "Sc", "Sc", "Cu", "Cu", "Cu", "As", "As", "Sc", "Sc", "Cu", "As", "Sc", "Sc", "As", "In", "In", "Al", "As", "Al", "As", "As", "As", "In", "In", "Al", "As", "Al", "As", "As", "As", "In", "In", "Al", "As", "Al", "As", "As", "As", "In", "In", "Al", "As", "Al", "As", "As", "As", "In", "In", "Al", "Al", "As", "As", "As", "In", "Sc", "Sc", "Sc", "As", "Sc", "Cu", "In", "Cu", "Sc", "Sc", "Sc", "Cu", "Cu", "Sc", "Sc", "Sc", "Cu", "Cu", "Cu", "Sc", "Sc", "Sc", "Cu", "Cu", "Cu"], "cartesian_positions_angstrom": [[-4.826, 2.025, -14.83], [-5.09, 4.896, -14.934], [-7.967, 5.789, -14.743], [-2.384, 1.018, -14.588], [-7.847, 2.972, -14.424], [-2.562, 4.081, -14.237], [-6.227, 0.964, -13.258], [-3.976, 5.65, -12.692], [-6.6, 4.593, -12.619], [-1.456, 2.578, -12.5], [-4.399, 2.823, -12.135], [-1.14, 5.35, -11.956], [-7.484, 2.243, -11.677], [-3.519, 0.713, -10.589], [-6.179, 6.055, -10.364], [-1.438, 2.353, -9.793], [-0.203, 4.791, -9.392], [-6.399, 3.088, -9.461], [-3.697, 4.162, -9.374], [-4.12, 5.892, -7.294], [-6.264, 1.349, -7.365], [-0.102, 5.959, -7.218], [-2.119, 1.47, -7.331], [-4.156, 4.554, -5.194], [0.0, 4.554, -5.194], [-6.233, 2.951, -5.194], [-2.078, 2.951, -5.194], [-4.156, 0.0, -3.117], [-6.233, 1.348, -3.117], [0.0, 0.0, -3.117], [-2.078, 1.348, -3.117], [-4.156, 4.554, -1.039], [0.0, 4.554, -1.039], [-6.233, 2.951, -1.039], [-2.078, 2.951, -1.039], [-4.156, 0.0, 1.039], [-6.233, 1.348, 1.039], [0.0, 0.0, 1.039], [-2.078, 1.348, 1.039], [-4.156, 4.554, 3.117], [0.0, 4.554, 3.117], [-6.233, 2.951, 3.117], [-2.078, 2.951, 3.117], [-4.156, 0.0, 5.194], [-6.233, 1.348, 5.194], [0.0, 0.0, 5.194], [-2.078, 1.348, 5.194], [-4.129, 4.462, 7.168], [-0.017, 4.592, 7.291], [-6.275, 2.962, 7.275], [-2.016, 2.873, 7.377], [-4.188, 5.919, 9.093], [-8.208, 5.818, 9.455], [-6.24, 1.498, 9.442], [-2.132, 1.375, 9.643], [-4.375, 4.771, 11.215], [-7.547, 3.694, 11.372], [-4.391, 2.113, 11.382], [-1.85, 5.522, 11.899], [-5.436, 5.203, 13.609], [-8.137, 5.678, 13.739], [-0.383, 2.614, 13.834], [-5.904, 2.452, 13.806], [-3.275, 1.513, 14.024], [-7.078, 4.073, 15.589], [-1.704, 5.264, 15.747], [-7.092, 1.142, 16.006], [-4.513, 3.197, 16.095], [-4.491, 5.997, 16.096], [-1.742, 2.336, 16.168], [-3.11, 1.166, 18.225], [-0.191, 3.304, 17.996], [-5.893, 5.124, 18.156], [-2.823, 4.142, 17.973], [-0.488, 6.339, 18.0], [-5.765, 2.009, 18.273], [-1.519, 5.132, 20.236], [-7.332, 1.205, 20.345], [-4.447, 3.323, 20.327], [-1.627, 2.405, 20.174], [-7.126, 4.048, 20.416], [-4.805, 6.262, 20.353]]}}, {"contact_face": "(111)", "contact_strains_percent": [4.8, 3.1], "area_angstrom2": 98.1, "formula": "Al24As54Cu35In24Sc41", "electron_barrier_eV": 0.21, "hole_barrier_eV": 1.15, "interface_energy_J_per_m2": -0.68, "rough_electron_barriers_at_the_semiconductors_upper_and_lower_faces_from_the_field_in_its_middle_eV": [0.34, 0.08], "k_mesh": [4, 2, 1], "largest_force_eV_per_angstrom": 0.073, "relaxation_settled": true, "thickest_mixed_layer_angstrom": 2.4, "contact_atoms": 76, "contact_atoms_over_3.6_angstrom_from_the_semiconductors": 39, "structure_from_the_learned_potential": {"lattice_angstrom": [[-8.311, 0.0, 0.0], [-4.156, -11.803, 0.0], [2.64, 5.135, 40.089]], "species": ["Cu", "Cu", "Cu", "Cu", "Cu", "Cu", "Sc", "Sc", "Sc", "Sc", "Cu", "As", "Cu", "Cu", "In", "Sc", "As", "Cu", "In", "Sc", "In", "Sc", "Sc", "As", "As", "Sc", "Sc", "Sc", "As", "As", "As", "As", "Al", "As", "Al", "Al", "Al", "As", "As", "As", "In", "In", "As", "In", "In", "Al", "Al", "Al", "Al", "As", "As", "As", "As", "As", "As", "As", "As", "In", "In", "In", "In", "Al", "As", "Al", "As", "Al", "As", "Al", "As", "As", "As", "As", "As", "In", "In", "In", "In", "Al", "As", "Al", "As", "Al", "As", "Al", "As", "As", "As", "As", "As", "In", "In", "In", "In", "Al", "As", "Al", "As", "Al", "As", "Al", "As", "As", "As", "As", "As", "In", "In", "In", "In", "Al", "Al", "Al", "Al", "As", "As", "As", "As", "As", "In", "As", "As", "Sc", "As", "Sc", "Sc", "Sc", "Sc", "As", "Cu", "Cu", "Cu", "Cu", "Cu", "Sc", "Sc", "Sc", "Sc", "Sc", "Cu", "Cu", "Cu", "Cu", "Cu", "Sc", "Sc", "Sc", "Sc", "Sc", "Cu", "Cu", "Cu", "Cu", "Cu", "Sc", "Sc", "Sc", "Sc", "Sc", "Cu", "Cu", "Cu", "Cu", "Cu", "Sc", "Sc", "Sc", "Sc", "Sc", "Cu", "Cu", "Cu", "Cu", "Cu", "Sc", "Sc", "Sc", "Sc", "Sc"], "cartesian_positions_angstrom": [[-7.346, -11.084, -17.982], [-7.084, -0.517, -17.801], [-7.33, -6.23, -17.891], [-3.214, -8.572, -17.785], [-3.565, -3.536, -17.487], [-9.304, -3.697, -17.229], [-4.522, -6.281, -16.863], [-4.749, -10.571, -16.783], [-9.14, -7.934, -16.45], [-4.806, -1.021, -16.404], [-10.203, -10.329, -16.218], [-2.062, -5.405, -15.909], [-7.643, -10.092, -15.935], [-6.45, -7.884, -15.762], [-8.185, -1.816, -15.877], [-7.7, -5.098, -15.562], [-5.138, -4.022, -15.518], [-2.334, -0.461, -15.482], [-3.508, -8.466, -14.95], [-2.509, -3.07, -14.396], [-5.667, -10.081, -14.065], [-11.174, -11.478, -14.087], [-5.372, -6.231, -13.699], [-4.321, -0.928, -13.637], [-7.909, -7.131, -13.591], [-6.228, -2.79, -13.495], [-10.435, -6.387, -13.465], [-8.581, -9.757, -13.52], [-8.634, -1.757, -13.118], [-1.994, -4.424, -11.712], [-10.49, -10.421, -11.591], [-6.0, -4.547, -11.515], [-8.138, -5.79, -11.42], [-6.434, -10.361, -11.475], [-0.217, 0.006, -11.371], [-4.288, -0.07, -11.303], [-3.95, -6.013, -11.27], [-8.342, -7.204, -9.395], [-8.298, -1.343, -9.329], [-4.123, -1.431, -9.303], [-2.017, -2.998, -9.435], [-10.387, -8.87, -9.388], [-4.125, -7.276, -9.216], [-6.231, -2.976, -9.358], [-6.259, -8.772, -9.35], [-8.334, -5.912, -7.262], [-4.134, -0.006, -7.248], [-8.305, 0.01, -7.242], [-4.152, -5.874, -7.207], [-2.076, -4.542, -7.312], [-6.23, -10.445, -7.317], [-10.362, -10.468, -7.309], [-6.255, -4.566, -7.288], [-8.311, -7.249, -5.194], [-4.156, -7.249, -5.194], [-4.156, -1.348, -5.194], [-8.311, -1.348, -5.194], [-10.389, -8.852, -5.194], [-6.233, -8.852, -5.194], [-6.233, -2.951, -5.194], [-2.078, -2.951, -5.194], [-8.311, -5.901, -3.117], [-10.389, -10.455, -3.117], [-4.156, -5.901, -3.117], [-6.233, -10.455, -3.117], [-4.156, 0.0, -3.117], [-6.233, -4.554, -3.117], [0.0, 0.0, -3.117], [-2.078, -4.554, -3.117], [-8.311, -7.249, -1.039], [-4.156, -7.249, -1.039], [-4.156, -1.348, -1.039], [-8.311, -1.348, -1.039], [-10.389, -8.852, -1.039], [-6.233, -8.852, -1.039], [-6.233, -2.951, -1.039], [-2.078, -2.951, -1.039], [-8.311, -5.901, 1.039], [-10.389, -10.455, 1.039], [-4.156, -5.901, 1.039], [-6.233, -10.455, 1.039], [-4.156, 0.0, 1.039], [-6.233, -4.554, 1.039], [0.0, 0.0, 1.039], [-2.078, -4.554, 1.039], [-8.311, -7.249, 3.117], [-4.156, -7.249, 3.117], [-4.156, -1.348, 3.117], [-8.311, -1.348, 3.117], [-10.389, -8.852, 3.117], [-6.233, -8.852, 3.117], [-6.233, -2.951, 3.117], [-2.078, -2.951, 3.117], [-8.311, -5.901, 5.194], [-10.389, -10.455, 5.194], [-4.156, -5.901, 5.194], [-6.233, -10.455, 5.194], [-4.156, 0.0, 5.194], [-6.233, -4.554, 5.194], [0.0, 0.0, 5.194], [-2.078, -4.554, 5.194], [-4.149, -1.435, 7.191], [-8.33, -1.3, 7.277], [-8.286, -7.276, 7.275], [-4.173, -7.286, 7.282], [-2.027, -2.948, 7.237], [-10.378, -8.846, 7.265], [-6.299, -2.968, 7.298], [-6.232, -8.914, 7.346], [-4.177, -0.023, 9.144], [-4.262, -5.818, 9.243], [-8.297, 0.036, 9.342], [-8.203, -5.929, 9.329], [-2.059, -4.659, 9.276], [-10.398, -10.414, 9.357], [-6.26, -4.41, 9.477], [-6.273, -10.334, 9.731], [-8.156, -1.575, 11.22], [-2.136, -2.939, 11.26], [-4.337, -1.222, 11.339], [-8.386, -7.333, 11.406], [-8.918, -10.039, 11.473], [-4.496, -6.415, 11.632], [-6.141, -3.222, 11.935], [-6.072, -8.402, 12.133], [-1.907, -0.076, 12.147], [-10.328, -5.691, 12.137], [-11.009, -10.146, 13.065], [-7.644, -5.649, 13.275], [-7.703, -0.776, 13.473], [-3.526, -7.791, 13.515], [-3.492, -2.902, 13.478], [-7.253, -10.156, 13.754], [-4.807, -0.544, 14.045], [-8.932, -8.024, 14.142], [-8.983, -3.111, 14.054], [-4.778, -5.485, 14.151], [-4.776, -10.212, 14.676], [-6.053, -2.97, 14.768], [-2.056, -0.786, 14.889], [-6.172, -7.837, 14.961], [-10.253, -5.687, 14.923], [-10.134, -10.245, 15.39], [-3.451, -3.065, 16.042], [-7.489, -0.897, 16.103], [-7.547, -10.211, 16.34], [-3.361, -7.754, 16.191], [-7.533, -5.441, 15.878], [-4.847, -0.751, 16.813], [-4.612, -10.157, 17.272], [-8.907, -7.736, 16.886], [-4.84, -5.442, 16.878], [-8.965, -3.126, 16.916], [-10.224, -5.408, 17.776], [-6.186, -3.212, 17.925], [-1.914, -0.738, 17.837], [-10.307, -10.215, 17.943], [-6.158, -7.819, 17.884], [-3.35, -3.144, 18.747], [-7.52, -0.732, 18.795], [-7.546, -10.205, 19.112], [-3.35, -8.062, 18.905], [-7.612, -5.515, 18.552], [-8.892, -7.811, 19.692], [-4.504, -5.679, 19.539], [-9.035, -3.01, 19.714], [-4.718, -0.765, 19.565], [-4.91, -10.168, 19.909], [-10.102, -5.464, 20.645], [-6.201, -2.815, 20.672], [-2.222, -0.619, 20.632], [-10.287, -10.198, 20.494], [-6.203, -7.91, 20.896], [-7.841, -10.176, 21.87], [-3.28, -8.039, 21.753], [-7.205, -5.299, 21.195], [-3.609, -3.318, 21.504], [-7.512, -0.653, 21.463]]}, "structure_relaxed_in_r2scan": {"lattice_angstrom": [[-8.311, 0.0, 0.0], [-4.156, -11.803, 0.0], [2.634, 5.12, 40.04]], "species": ["Cu", "Cu", "Cu", "Cu", "Cu", "Cu", "Sc", "Sc", "Sc", "Sc", "Cu", "As", "Cu", "Cu", "In", "Sc", "As", "Cu", "In", "Sc", "In", "Sc", "Sc", "As", "As", "Sc", "Sc", "Sc", "As", "As", "As", "As", "Al", "As", "Al", "Al", "Al", "As", "As", "As", "In", "In", "As", "In", "In", "Al", "Al", "Al", "Al", "As", "As", "As", "As", "As", "As", "As", "As", "In", "In", "In", "In", "Al", "As", "Al", "As", "Al", "As", "Al", "As", "As", "As", "As", "As", "In", "In", "In", "In", "Al", "As", "Al", "As", "Al", "As", "Al", "As", "As", "As", "As", "As", "In", "In", "In", "In", "Al", "As", "Al", "As", "Al", "As", "Al", "As", "As", "As", "As", "As", "In", "In", "In", "In", "Al", "Al", "Al", "Al", "As", "As", "As", "As", "As", "In", "As", "As", "Sc", "As", "Sc", "Sc", "Sc", "Sc", "As", "Cu", "Cu", "Cu", "Cu", "Cu", "Sc", "Sc", "Sc", "Sc", "Sc", "Cu", "Cu", "Cu", "Cu", "Cu", "Sc", "Sc", "Sc", "Sc", "Sc", "Cu", "Cu", "Cu", "Cu", "Cu", "Sc", "Sc", "Sc", "Sc", "Sc", "Cu", "Cu", "Cu", "Cu", "Cu", "Sc", "Sc", "Sc", "Sc", "Sc", "Cu", "Cu", "Cu", "Cu", "Cu", "Sc", "Sc", "Sc", "Sc", "Sc"], "cartesian_positions_angstrom": [[-7.35, -11.146, -17.968], [-7.091, -0.473, -17.77], [-7.344, -6.215, -17.872], [-3.193, -8.572, -17.766], [-3.571, -3.426, -17.472], [-9.274, -3.727, -17.228], [-4.481, -6.286, -16.812], [-4.74, -10.534, -16.772], [-9.124, -7.893, -16.429], [-4.831, -1.001, -16.343], [-10.178, -10.299, -16.154], [-2.001, -5.419, -15.873], [-7.591, -10.045, -15.984], [-6.432, -7.863, -15.762], [-8.191, -1.835, -15.862], [-7.636, -5.107, -15.548], [-5.102, -4.008, -15.505], [-2.309, -0.465, -15.522], [-3.473, -8.486, -14.905], [-2.518, -3.082, -14.467], [-5.692, -10.073, -14.067], [-11.251, -11.504, -14.081], [-5.373, -6.221, -13.692], [-4.336, -0.93, -13.622], [-7.885, -7.166, -13.557], [-6.263, -2.799, -13.511], [-10.416, -6.415, -13.448], [-8.645, -9.801, -13.626], [-8.669, -1.802, -13.108], [-1.992, -4.429, -11.682], [-10.491, -10.434, -11.572], [-6.029, -4.543, -11.475], [-8.152, -5.8, -11.443], [-6.428, -10.386, -11.472], [-0.222, -0.004, -11.395], [-4.294, -0.06, -11.318], [-3.957, -5.972, -11.261], [-8.351, -7.194, -9.382], [-8.315, -1.339, -9.33], [-4.128, -1.411, -9.3], [-2.035, -2.995, -9.443], [-10.394, -8.872, -9.417], [-4.139, -7.283, -9.225], [-6.234, -2.952, -9.366], [-6.277, -8.778, -9.392], [-8.333, -5.907, -7.273], [-4.134, 0.002, -7.264], [-8.31, 0.012, -7.265], [-4.157, -5.88, -7.232], [-2.08, -4.536, -7.304], [-6.229, -10.426, -7.312], [-10.369, -10.455, -7.306], [-6.255, -4.555, -7.284], [-8.311, -7.249, -5.194], [-4.156, -7.249, -5.194], [-4.156, -1.348, -5.194], [-8.311, -1.348, -5.194], [-10.389, -8.852, -5.194], [-6.233, -8.852, -5.194], [-6.233, -2.951, -5.194], [-2.078, -2.951, -5.194], [-8.311, -5.901, -3.117], [-10.389, -10.455, -3.117], [-4.156, -5.901, -3.117], [-6.233, -10.455, -3.117], [-4.156, 0.0, -3.117], [-6.233, -4.554, -3.117], [0.0, 0.0, -3.117], [-2.078, -4.554, -3.117], [-8.311, -7.249, -1.039], [-4.156, -7.249, -1.039], [-4.156, -1.348, -1.039], [-8.311, -1.348, -1.039], [-10.389, -8.852, -1.039], [-6.233, -8.852, -1.039], [-6.233, -2.951, -1.039], [-2.078, -2.951, -1.039], [-8.311, -5.901, 1.039], [-10.389, -10.455, 1.039], [-4.156, -5.901, 1.039], [-6.233, -10.455, 1.039], [-4.156, 0.0, 1.039], [-6.233, -4.554, 1.039], [0.0, 0.0, 1.039], [-2.078, -4.554, 1.039], [-8.311, -7.249, 3.117], [-4.156, -7.249, 3.117], [-4.156, -1.348, 3.117], [-8.311, -1.348, 3.117], [-10.389, -8.852, 3.117], [-6.233, -8.852, 3.117], [-6.233, -2.951, 3.117], [-2.078, -2.951, 3.117], [-8.311, -5.901, 5.194], [-10.389, -10.455, 5.194], [-4.156, -5.901, 5.194], [-6.233, -10.455, 5.194], [-4.156, 0.0, 5.194], [-6.233, -4.554, 5.194], [0.0, 0.0, 5.194], [-2.078, -4.554, 5.194], [-4.159, -1.425, 7.188], [-8.337, -1.291, 7.27], [-8.281, -7.279, 7.257], [-4.179, -7.287, 7.269], [-2.034, -2.937, 7.254], [-10.377, -8.842, 7.292], [-6.308, -2.957, 7.315], [-6.233, -8.924, 7.374], [-4.2, -0.028, 9.166], [-4.26, -5.822, 9.26], [-8.316, 0.036, 9.367], [-8.219, -5.941, 9.336], [-2.063, -4.673, 9.232], [-10.411, -10.409, 9.359], [-6.272, -4.427, 9.449], [-6.292, -10.335, 9.702], [-8.145, -1.582, 11.213], [-2.11, -2.971, 11.24], [-4.326, -1.251, 11.333], [-8.353, -7.32, 11.389], [-8.91, -10.013, 11.51], [-4.5, -6.384, 11.631], [-6.121, -3.26, 11.952], [-6.039, -8.422, 12.158], [-1.921, -0.116, 12.208], [-10.317, -5.695, 12.208], [-11.034, -10.124, 13.061], [-7.64, -5.654, 13.294], [-7.72, -0.782, 13.473], [-3.536, -7.77, 13.536], [-3.48, -2.839, 13.447], [-7.263, -10.161, 13.752], [-4.801, -0.547, 14.041], [-8.896, -8.005, 14.128], [-8.988, -3.105, 14.058], [-4.777, -5.479, 14.152], [-4.783, -10.209, 14.687], [-6.011, -2.933, 14.754], [-2.052, -0.806, 14.858], [-6.154, -7.814, 14.929], [-10.212, -5.765, 14.925], [-10.066, -10.236, 15.334], [-3.461, -3.04, 16.019], [-7.532, -0.89, 16.094], [-7.526, -10.209, 16.34], [-3.366, -7.751, 16.179], [-7.538, -5.439, 15.879], [-4.909, -0.741, 16.777], [-4.587, -10.174, 17.293], [-8.919, -7.717, 16.837], [-4.889, -5.451, 16.864], [-9.014, -3.104, 16.93], [-10.247, -5.419, 17.754], [-6.182, -3.199, 17.914], [-1.93, -0.725, 17.848], [-10.275, -10.202, 17.898], [-6.136, -7.833, 17.886], [-3.265, -3.156, 18.731], [-7.457, -0.711, 18.791], [-7.535, -10.2, 19.154], [-3.349, -8.087, 18.903], [-7.618, -5.549, 18.55], [-8.88, -7.812, 19.673], [-4.482, -5.669, 19.523], [-9.019, -3.009, 19.7], [-4.721, -0.757, 19.54], [-4.901, -10.203, 19.896], [-10.07, -5.437, 20.636], [-6.226, -2.777, 20.661], [-2.273, -0.601, 20.632], [-10.298, -10.232, 20.438], [-6.205, -7.948, 20.957], [-7.826, -10.16, 21.852], [-3.278, -8.059, 21.747], [-7.18, -5.288, 21.203], [-3.618, -3.313, 21.466], [-7.537, -0.66, 21.442]]}}], "notes_on_the_results": {"notes": ["in cells 1, 2, 3 and 4 the two interfaces together are rich in the semiconductor's anions, as the search could choose among a face's endings and add atoms; a real contact with fewer to draw on could have another barrier", "in all of its cells the two crystals have mixed, so the interface isn't abrupt: the barrier there is that of the mixed layer found, and not of the contact's own crystal and face, and the interface energy includes the heat of that reaction, as far as this thin cell and short search let it go", "the search could add or remove atoms at the chemical potentials given, as if from a reservoir, and the interface energy includes what that gained; had the two crystals been their only source, with pure elements left over or the alloy's proportions shifted, the same cells would give −0.41 J/m², or less if those elements reacted in turn"]}, "run_times": ["structure search with the learned potential PET-MAD, 5 runs (82 to 192 atoms): 340 to 839 s each on 16 vCPUs (AMD EPYC).", "r²SCAN relaxation in our DFT code (192 atoms): 167 s on 60 vCPUs (AMD EPYC).", "r²SCAN single point in our DFT code (192 atoms): 1,352 s on 60 vCPUs (AMD EPYC).", "r²SCAN relaxation in our DFT code, 3 runs (82 to 182 atoms): 72 to 472 s each on 16 vCPUs (AMD EPYC).", "r²SCAN single point in our DFT code, 2 runs (178 to 182 atoms): 127 to 190 s each on 60 vCPUs (Intel Xeon).", "r²SCAN single point in our DFT code (82 atoms): 79 s on 16 vCPUs (AMD EPYC)."]}